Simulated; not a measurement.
{"fragment": "WO(C2H5)F3", "formula": "WC2H5OF3", "face": "W(110)", "about": "Part of a network of reactions for the thermal atomic layer deposition of W on itself. The slab was cut from the crystal at rev-vdW-DF2's lattice (a = 3.172 Å), and is 6.7 Å thick, with its lowest 50% of atoms held. In rev-vdW-DF2's tests of this slab with Cl, CO and an adatom, a finer k-mesh than the energies' moved an energy of adsorption by up to 0.04 eV (2.1%), a wider cell (where the site was the same) by 0.010 eV (0.5%), and more held layers by 0.02 eV (0.8%), where the percentages are of those energies' mean size.", "method": "Plane-wave PAW DFT. rev-vdW-DF2 made the structures and vibrations, from starts that learned potentials proposed, and r²SCAN+rVV10, optB88-vdW and RPBE are single points on those structures. optB88-vdW is close kin to rev-vdW-DF2, so their agreement shows little, and RPBE has no dispersion, so it binds large fragments too weakly. A star marks what is adsorbed. Each fragment is alone in its cell on a clean face, where a film that grows is crowded and rough. Energies are electronic, with no zero-point energy unless they say so. The slab is W64, with its lowest 32 atoms held, in a cell of 1.14 nm² by 25 Å, with a dipole correction. Its k-mesh is 3×3 for structures and 3×3 for energies, which are extrapolated from a Gaussian smearing of 0.2 eV. Each energy had a search for lower electronic states. rev-vdW-DF2's also tested for a magnet, and the other methods have spin only where it found one. Free molecules and solids were relaxed in rev-vdW-DF2 too, in cells and meshes of their own, and each method has one cutoff for them and the slab. Atoms count as bonded within 1.22 times the sum of their covalent radii plus 0.1 Å, and hollows of different stacking aren't told apart. Wavenumbers are with the slab held still, so by the reduced mass the stretch of a bond to one of its atoms is too low, by up to about half where that atom is much the lighter.", "search": "The learned potential PET-MAD relaxed 112 starts, which were made by docking it at random sites. It then tried 96 changes to the lowest. Another learned potential relaxed 144 more starts. DFT relaxed 5 of the proposed structures.", "known_errors": ["Against 9 binding energies of H, O and small molecules on Ru, Rh and Ir, derived from measurements, the mean absolute error was 0.33 eV (29% of the mean size) in rev-vdW-DF2, 0.49 (43%) in r²SCAN+rVV10, 0.33 (29%) in optB88-vdW and 0.29 (25%) in RPBE. In rev-vdW-DF2, all of them were too strong. RPBE's error is mostly that of NH₃ and two alkanes, which it binds too weakly or not at all. In rev-vdW-DF2, 7 differences between them of over 0.2 eV (0.61 on average) were 25% off, and 100% had the right sign. So rev-vdW-DF2 missed our pass mark (0.2 eV and 25%, with differences under 50% off and 85% right in sign). Trends between faces are barely tested. No measured case had a halogen, a precursor or a large ligand, or was on Mo or a compound.", "In all 26 whole reactions that were checked against tabulated enthalpies (of metal halides, carbonyls and RuO₄), all four methods put the way from the gaseous precursor to the film too far uphill, by a mean 1.6 to 1.9 eV a molecule (47% to 57% of the mean size). Their spread doesn't show this error, and how it's shared among the steps is unknown.", "A random 75 early fragments were searched again, about three times as hard and from another seed. In rev-vdW-DF2 that found a state over 0.1 eV lower (3% of a mean formation energy) in 6 of them, by at most 0.8 eV. The larger ones among them had had about 50 to 65 starts on PET-MAD, where later ones have 112."], "first_starts_that_became_something_else_on_PET-MAD": {"WO(C2H5)F2* + F*": 31, "W(C2H5)F3* + O*": 6, "WO(C2H5)F* + 2 F*": 6, "WOF3* + C2H5*": 1}, "formation_energy_eV": {"reaction": "W(solid) + 2 CH4(g) + 3 HF(g) + H2O(g) → WO(C2H5)F3* + 4 H2(g)", "rev-vdW-DF2": -3.14, "r²SCAN+rVV10": -3.63, "optB88-vdW": -3.49, "RPBE": -1.03, "range": "2.60 eV, 92% of their mean size (0.49 eV without RPBE)", "signs": "agree"}, "in_rev-vdW-DF2": {"bonded": "W to 4 W; C to 1 W; H to 1 W; F to 1 W (×2); O to 3 W", "bonds_to_the_slab_Å": {"W1–W(s)": [2.6, 2.86, 2.88, 3.09], "C2–W(s)": [2.53], "H3–W(s)": [2.0], "F9–W(s)": [2.15], "F11–W(s)": [2.17], "O12–W(s)": [2.08, 2.09, 2.27]}, "own_bonds_Å": {"W1–C2": 2.18, "C2–H3": 1.18, "C2–C5": 1.52, "W1–F9": 2.11, "W1–F10": 1.89, "W1–F11": 2.0, "W1–O12": 2.14}, "bader_charge_e": -1.76, "bader_charges_e": {"W1": 1.72, "C2": -0.38, "C5": 0.04, "F9": -0.69, "F10": -0.62, "F11": -0.68, "O12": -1.13}, "work_function_eV": {"clean": 5.02, "with_it": 4.87}, "d_band_centre_of_the_bonded_atoms_when_clean_eV": 0.0, "largest_move_of_a_slab_atom_Å": 0.2, "wavenumbers_cm-1": "68 81 93 111 128 156 167 171 209 260 273 291 306 307 335 406 426 461 482 503 571 609 892 993 1013 1146 1233 1355 1407 1426 1453 2121 2898 2905 2966 2994", "poses_and_their_eV_above_it_on_the_structures_mesh": [["W to 4 W; C to 1 W; H to 1 W; F to 1 W (×2); O to 3 W", 0.0], ["W to 4 W; C to 1 W; H to 1 W; F to 1 W (×2); O to 3 W", 0.06], ["W to 4 W; F to 1 W (×2); O to 3 W", 0.21]], "structure_Å": "W1 0.00 0.00 2.14; C2 -1.33 1.64 2.71; H3 -2.14 2.09 1.99; H4 -2.02 1.05 3.35; C5 -0.75 2.83 3.46; H6 -1.55 3.49 3.83; H7 -0.08 3.43 2.83; H8 -0.16 2.50 4.33; F9 1.86 -0.97 2.29; F10 -0.49 -1.32 3.41; F11 1.32 1.50 2.22; O12 -1.94 -0.45 1.36; W(s) -0.62 -1.24 -0.06; W(s) -1.54 1.46 0.20; W(s) 2.09 -1.14 0.16; W(s) 1.23 1.50 0.05; W(s) -3.41 -1.12 0.06"}, "run_times": ["a search for a fragment's poses with the learned potential PET-MAD (76 atoms): 766 s on 16 vCPUs (Intel Xeon).", "relaxations with a learned potential, and not DFT (76 atoms): 26 s on one shared H100.", "rev-vdW-DF2 relaxation of a slab, 6 runs (64 to 76 atoms): 78 to 723 s each on 16 vCPUs (AMD EPYC, Intel Xeon).", "rev-vdW-DF2 single point on a slab, with a search for lower electronic states, 3 runs (64 to 76 atoms): 122 to 423 s each on 16 vCPUs (AMD EPYC, Intel Xeon).", "r²SCAN+rVV10 single point on a slab, with a search for lower electronic states, 2 runs (64 to 76 atoms): 151 to 190 s each on 16 vCPUs (AMD EPYC).", "optB88-vdW single point on a slab, with a search for lower electronic states, 2 runs (64 to 76 atoms): 45 to 174 s each on 16 vCPUs (AMD EPYC, Intel Xeon).", "RPBE single point on a slab, with a search for lower electronic states, 2 runs (64 to 76 atoms): 29 to 149 s each on 16 vCPUs (AMD EPYC, Intel Xeon).", "rev-vdW-DF2 force constants of an adsorbate by finite differences in the DFT code, 2 runs (76 atoms): 1,646 to 2,381 s each on 16 vCPUs (AMD EPYC, Intel Xeon)."]}